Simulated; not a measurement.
{"formula": "Gd8CrTe13Cl", "space_group": "Cmc2_1", "property": "plasma frequency and Fermi velocity", "method": {"name": "r²SCAN+rVV10", "program": "The DFT code and BoltzTraP2 26.3.1", "known_error": "In our tests on 28 metals, its plasma frequencies missed the measured ones by 13% in the median and were mostly too high, most of all in the magnets Fe and FeSn, at 1.7 and 2.6 times the measured."}, "notes": ["BoltzTraP2 interpolated the bands from 352 irreducible k-points. The sums over the Fermi surface are at 300 K, without spin–orbit coupling. The plasma frequency is Drude's, unscreened. All electrons are taken to have one mean free path λ, which isn't calculated. Correlations that make electrons heavier are left out.", "These are the figures of the magnetic order that is given, and can change much with that order.", "The remaining notes are on the crystal's structure and ground state.", "r²SCAN+rVV10 can give a metal moments that are too large, or that the real one lacks, and can choose the wrong order."], "caution": "Some of these results are doubtful; see the notes after them.", "values": {"plasma_frequency_eV": 0.22, "rms_fermi_velocity_1e5_m_per_s": 1.64, "resistivity_times_mean_free_path_1e-16_ohm_m2": null, "lowest_plasma_frequency_eV": 0.17, "highest_plasma_frequency_eV": 0.28, "resistivity_times_mean_free_path_along_best_axis_1e-16_ohm_m2": null, "resistivity_times_mean_free_path_along_worst_axis_1e-16_ohm_m2": null}, "structure": {"cell": {"a": 4.202, "b": 26.545, "c": 23.813}, "sites": [["Gd", "4a", 0, 0.0183, 0], ["Gd", "4a", 0, 0.0524, 0.3336], ["Gd", "4a", 0, 0.1074, 0.1621], ["Gd", "4a", 0, 0.1479, 0.4953], ["Gd", "4a", 0, 0.275, 0.1826], ["Gd", "4a", 0, 0.307, 0.5097], ["Gd", "4a", 0, 0.368, 0.3427], ["Gd", "4a", 0, 0.4406, 0.1747], ["Cr", "4a", 0, 0.2911, 0.8369], ["Te", "4a", 0, 0.0624, 0.7771], ["Te", "4a", 0, 0.1309, 0.9407], ["Te", "4a", 0, 0.1438, 0.6366], ["Te", "4a", 0, 0.1733, 0.2733], ["Te", "4a", 0, 0.2027, 0.7799], ["Te", "4a", 0, 0.2437, 0.4011], ["Te", "4a", 0, 0.2745, 0.0426], ["Te", "4a", 0, 0.3044, 0.6426], ["Te", "4a", 0, 0.3771, 0.8971], ["Te", "4a", 0, 0.4144, 0.5631], ["Te", "4a", 0, 0.4342, 0.0371], ["Te", "4a", 0, 0.4494, 0.7363], ["Te", "4a", 0, 0.4819, 0.3993], ["Cl", "4a", 0, 0.0007, 0.6313]], "relaxed_in": "r²SCAN+rVV10", "starting_structure": "a measured one from the Crystallography Open Database"}, "ground_state": {"method": "r²SCAN+rVV10", "program": "dft", "energy_above_hull_meV_per_atom": 0, "magnetic_order": "antiferromagnetic", "kind_of_order_is_decided_in_this_method": false}, "notes_on_the_results": {"notes": ["The plasma frequency is 0.28 eV along a, 0.21 along b and 0.17 along c, with a root mean square of 0.22. On their own k-mesh, these sums have 0.020 states per eV and atom at the Fermi level.", "The resistivity times λ is 1500 × 10⁻¹⁶ Ω m² along a, 1800 along b and 2700 along c, with a harmonic mean of 1900. A product of over 999 isn't given as a value, since it is only rough, and the k-mesh's noise can make it far too low.", "A plasma frequency under 0.2 eV may be mostly the k-mesh's noise.", "In this method it has few carriers, whose number rests on a slight overlap of the bands, so these figures are only rough.", "The remaining notes are on the crystal's structure and ground state.", "The magnetic order is undecided, since the lowest states are too close to rank with confidence.", "The ground state's bands, in r²SCAN+rVV10, touch or overlap only slightly, and that functional can close a real gap."]}, "run_times": {"this_property": ["r²SCAN+rVV10 single point with band energies, 11 runs (46 atoms, 96 k-points, spin-polarised): from 13 min (bands at 27 k-points) to 52 min (bands at 160 k-points) on 16 vCPUs (Intel Xeon), summing to 5.8 h.", "BoltzTraP2, band interpolation and Boltzmann transport, 4 runs (46 atoms): from 2 s (16 bands, 27 irreducible k-points) to 4 s (18 bands, 352 irreducible k-points) on 4 vCPUs (AMD EPYC), summing to 10 s.", "Together these used 92 vCPU-hours."]}}